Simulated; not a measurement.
{"formula": "Mn3Se4", "space_group": "P-1", "property": "magnetic moments under pressure", "method": {"name": "r²SCAN, from cells of slightly less and more volume with the shape and atoms relaxed, at 0 K", "program": "dft", "known_error": "In our tests of r²SCAN on three strongly magnetic metals, the net moment's fall with pressure was within 12% of the measured one in two of them, but three times too small in YFe₂, and in 29 crystals whose d ln m/d ln V was 1 or more, another meta-GGA found no magnetic order in half, and typically differed by a factor of two in the rest."}, "notes": ["r²SCAN can give V, Cr or Mn moments that are too large, or that the real metal lacks, and may then make it far too soft. In one test, on ten metals in which a third or more of the atoms were of those elements and had at least 1 μB, three bulk moduli were 24 to 43% below the measured ones, and the rest within 18%.", "The remaining notes are on the crystal's structure and ground state.", "r²SCAN can give a metal moments that are too large, or that the real one lacks, and can choose the wrong order.", "r²SCAN's large moments on Mn made several metals' volumes over 5% too large in our tests."], "caution": "The crystal's structure or ground state is in some doubt; see the notes after the results.", "values": {"log_moment_slope_with_log_volume": 0.25, "hydrostatic_bulk_modulus_GPa": 40.5}, "structure": {"cell": {"a": 3.88, "b": 6.433, "c": 6.755, "alpha": 64.99, "beta": 76.11, "gamma": 84.29}, "sites": [["Mn", "1a", 0, 0, 0], ["Mn", "2i", 0.3147, 0.2932, 0.4634], ["Se", "2i", 0.1086, 0.4485, 0.7535], ["Se", "2i", 0.3885, 0.0325, 0.2634]], "relaxed_in": "r²SCAN", "starting_structure": "a calculated one from the Open Quantum Materials Database"}, "ground_state": {"method": "r²SCAN", "program": "dft", "energy_above_hull_meV_per_atom": 24, "magnetic_order": "antiferromagnetic", "kind_of_order_is_decided_in_this_method": false}, "notes_on_the_results": {"notes": ["With 2% less and more volume (steps of 0.02 in ln V), and the shape and atoms relaxed, in the same magnetic order, the pressure changes by +0.84 and −0.79 GPa, which is a bulk modulus of 40.5 GPa. Each 1% of volume changes a by 0.47%, b by 0.19% and c by 0.28%, and the angles too.", "The integral of the spin density's size, which is 1.91 μB per atom, changes by −0.51% when squeezed and by +0.47% when stretched, so d ln m/d ln V is 0.25.", "The remaining notes are on the crystal's structure and ground state.", "The crystal's relaxation began in space group C2/m with 7 atoms in the primitive cell, and didn't keep that symmetry.", "The magnetic order is undecided, since the lowest states are too close to rank with confidence.", "Against the structure on which the magnetic orders were first compared, the lowest one's relaxation strains the crystal by up to 9.0% and shifts atoms by up to 0.18 Å.", "The ground state's bands, in r²SCAN, touch or overlap only slightly, and that functional can close a real gap."]}, "run_times": {"this_property": ["r²SCAN relaxation in a fixed cell, 9 runs (14 atoms, 336 k-points, spin-polarised): from 75 s (2 steps) to 3.1 min (4 steps) on 16 vCPUs (Intel Xeon), summing to 19 min."]}}